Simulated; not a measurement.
{"formula": "Ag6SiO4(SeO4)", "space_group": "I4_1/amd", "property": "Seebeck coefficient against doping and temperature", "of": {"carriers": "holes"}, "method": {"name": "Boltzmann equation at a constant relaxation time, on r²SCAN's bands with spin–orbit coupling", "program": "The DFT code and BoltzTraP2 26.3.1", "known_error": "In our tests on six undoped semimetals at 300 K, it had the wrong sign in four, and missed the measured coefficients by 9 to 177 μV/K. In later tests with the DFT code on ScAs and WSi₂, whose bands overlap by over 1 eV, it had the right signs, and missed their small coefficients by up to 7 μV/K. In our tests on 18 doped crystals with gaps under 1 eV in r²SCAN, it missed 76 measured coefficients by 24 μV/K in the median, and nine in ten by under 100. Our checks add no k-points between the lines that a note describes, so a value can occasionally be off by several times what they show, above all where many bands cross near an edge, as in a supercell."}, "notes": ["The undoped values hang on the gap, and the coefficient above all on the assumption that electrons and holes have the same relaxation time.", "Each mass is that of one parabolic band with as many holes and the same conductivity or Seebeck coefficient. Those are of the holes alone, and count the undoped crystal's own among them.", "The values without an axis are for grains of all orientations side by side.", "While one sign of carrier conducts, the coefficient depends on how the relaxation time changes with energy, and not on its length. The second set of values has scattering in proportion to the density of states, which in doped crystals missed measurements by more, nearly always falling short, and sometimes had the wrong sign.", "Doping only moves the Fermi level in the static crystal's bands, which is crude at 10²¹ per cm³. Phonon drag and polarons are left out, and whether the crystal can be so doped or so heated isn't calculated.", "The remaining notes are on the crystal's structure and ground state.", "r²SCAN puts Cu's and Ag's filled d levels too high, so such a compound's gap is typically 0.8 to 1.5 eV too narrow, and can close."], "caution": "Some of these results are doubtful; see the notes after them.", "structure": {"origin_choice": 2, "cell": {"a": 7.024, "c": 18.122}, "sites": [["Ag", "8e", 0, 0.25, 0.111], ["Ag", "16f", 0.2022, 0, 0], ["Si", "4a", 0, 0.75, 0.125], ["Se", "4b", 0, 0.25, 0.375], ["O", "16h", 0, 0.057, 0.4268], ["O", "16h", 0, 0.0577, 0.8231]], "relaxed_in": "r²SCAN", "starting_structure": "a guess, made by putting other elements into another crystal's structure, and relaxing or resizing it with learned potentials"}, "values": {"net_doping_per_cm3": [1e+18, 1e+19, 1e+20, 1e+21], "seebeck_coefficient_microvolt_per_K": {"300 K": [-43, -1, 129, 29], "600 K": [-58, -46, 63, 55], "900 K": [-80, -76, -26, 70]}, "seebeck_coefficient_with_scattering_by_density_of_states_microvolt_per_K": {"300 K": [-104, -95, 41, -9], "600 K": [-105, -105, -71, -6], "900 K": [-107, -108, -106, -31]}, "seebeck_coefficient_by_axis_microvolt_per_K": {"a": {"300 K": [-29, 14, 130, 30], "600 K": [-44, -32, 74, 51], "900 K": [-68, -63, -13, 63]}, "c": {"300 K": [-70, -30, 126, 26], "600 K": [-84, -73, 39, 63], "900 K": [-101, -98, -51, 85]}}, "conductivity_over_relaxation_time_1e18_per_ohm_m_s": {"300 K": [0.99, 0.96, 2.0, 13], "600 K": [2.8, 2.8, 2.9, 11], "900 K": [5.1, 5.1, 4.6, 8.8]}, "conductivity_over_relaxation_time_by_axis_1e18_per_ohm_m_s": {"a": {"300 K": [0.99, 0.97, 2.2, 14], "600 K": [2.8, 2.7, 2.9, 11], "900 K": [4.9, 4.9, 4.5, 9.0]}, "c": {"300 K": [1.0, 0.94, 1.8, 12], "600 K": [3.0, 2.9, 2.7, 9.8], "900 K": [5.6, 5.5, 4.8, 8.4]}}, "undoped_seebeck_coefficient_microvolt_per_K": {"300 K": -47, "600 K": -59, "900 K": -80}, "undoped_seebeck_coefficient_with_scattering_by_density_of_states_microvolt_per_K": {"300 K": -105, "600 K": -106, "900 K": -107}, "undoped_seebeck_coefficient_by_axis_microvolt_per_K": {"a": {"300 K": -34, "600 K": -46, "900 K": -68}, "c": {"300 K": -73, "600 K": -85, "900 K": -102}}, "undoped_conductivity_over_relaxation_time_1e18_per_ohm_m_s": {"300 K": 1.0, "600 K": 2.8, "900 K": 5.1}, "undoped_conductivity_over_relaxation_time_by_axis_1e18_per_ohm_m_s": {"a": {"300 K": 1.0, "600 K": 2.8, "900 K": 4.9}, "c": {"300 K": 1.0, "600 K": 3.0, "900 K": 5.6}}, "undoped_carriers_of_each_sign_per_cm3": {"300 K": 1.6e+19, "600 K": 4.9e+19, "900 K": 9.9e+19}, "fermi_level_below_the_valence_band_top_eV": {"300 K": [-0.02, -0.01, 0.05, 0.23], "600 K": [-0.04, -0.03, 0.02, 0.2], "900 K": [-0.07, -0.06, -0.02, 0.17]}, "conductivity_mass_in_electron_masses": {"300 K": [1.4, 1.4, 1.5, 2.1], "600 K": [1.7, 1.7, 1.7, 2.6], "900 K": [2.2, 2.2, 2.3, 3.3]}, "seebeck_mass_in_electron_masses": {"300 K": [1.3, 1.3, 1.3, 0.96], "600 K": [1.3, 1.3, 1.3, 0.96], "900 K": [1.2, 1.2, 1.2, 1.0]}, "highest_power_factor_over_relaxation_time_1e10_W_per_m_K2_s": {"300 K": 4.0, "600 K": 6.4, "900 K": 4.7}, "doping_at_that_power_factor_per_cm3": {"300 K": 2e+20, "600 K": 4e+20, "900 K": 8e+20}, "seebeck_coefficient_at_that_power_factor_microvolt_per_K": {"300 K": 105, "600 K": 102, "900 K": 78}, "gap_of_these_bands_eV": 0.0}, "ground_state": {"method": "r²SCAN", "program": "dft", "energy_above_hull_meV_per_atom": 0, "magnetic_order": "none"}, "notes_on_the_results": {"notes": ["The undoped crystal's own electrons and holes change the coefficient by 10 μV/K or more up to 10²⁰ per cm³ at 300 K, up to 10²⁰ at 600 K and up to 10²¹ at 900 K, and the second set's often at heavier doping and lower temperature too. Those values, of which some even have their sign reversed, hang on the gap, and on giving electrons and holes the same relaxation time. r²SCAN can close a real gap. HSE06 gives these bands a gap of 0.81 eV.", "The bands have next to no gap or overlap, against a gap or overlap of under 0.05 eV without spin–orbit coupling. A narrow gap or an overlap can change much with the method, and these results with it.", "Within 0.3 eV of their top, the valence bands have maxima at Γ (one valley).", "The sums count the calculated bands' states within 1.2 eV of the band edges, with BoltzTraP2's limit on the Fermi function's argument (fd._FD_XMAX) set to 60. For the second set, our script finds the mean squared velocity at each energy in bins of 0.005 meV, on up to eight randomly shifted k-meshes.", "BoltzTraP2 interpolated the bands from 177 k-points that symmetry leaves distinct, and misses further points near the edges by about 1 meV. The crystal's lattice planes lie up to 9.1 Å apart, so each k-point near a band edge was put on a line of 16 across the zone, at right angles to those planes. As a check, the sums were repeated with lines of half as many, and with a Fourier series that is smoother from one line to the next, and on a coarser mesh of the interpolated bands, each time with other random shifts. That changes the given tables of Seebeck coefficients and conductivities by 5% or less, with a coefficient's size taken as at least 86 μV/K and at most 500.", "If the real crystal has a gap, even HSE06 may leave it too narrow or closed, since the structure was relaxed without one, which can move the bonds that set it.", "The highest power factor is sought among the dopings of 10¹⁷ to 10²¹ per cm³ that give the coefficient the carriers' own sign, and leave the Fermi level within 0.5 eV of the gap. At 900 K its coefficient is under 100 μV/K in size, so the carriers' own conduction of heat would leave a poor thermoelectric."]}, "run_times": {"this_property": ["r²SCAN+SOC single point with band energies, 3 runs (32 atoms, 147 k-points): from 55 s (bands at 3 k-points) to 2.2 min (bands at 43 k-points) on 16 vCPUs (Intel Xeon), summing to 4.2 min.", "r²SCAN+SOC single point with band energies, 2 runs (32 atoms, 147 k-points): 4.1 min (bands at 71 k-points) and 5.3 min (bands at 72 k-points) on 16 vCPUs (Intel Xeon).", "BoltzTraP2, band interpolation and Boltzmann transport, 4 runs (32 atoms, 8 bands): from 6 s (98 irreducible k-points) to 24 s (177 irreducible k-points) on 4 vCPUs (Intel Xeon), summing to 44 s.", "BoltzTraP2, band interpolation and search for valleys (32 atoms, 8 bands, 40 irreducible k-points): 2 s on 4 vCPUs (AMD EPYC).", "Together these used 3.7 vCPU-hours."]}}